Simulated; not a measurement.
{"formula": "BaBi2O5", "space_group": "Cmcm", "property": "surface energy and work function", "of": {"face": "(0 1 0)", "termination": "2 O, with Ba at 0.56 Å beneath it as cut"}, "method": {"name": "r²SCAN on a slab", "program": "dft", "known_error": "In our r²SCAN tests, work functions were 0.2 eV too low on average and up to 0.7 (37 faces of 16 crystals), and five elements' mean surface energies within 21% of measurement; compounds' are untested."}, "notes": ["The surface stress is rough: in our test on one face of a metal, it went from 0.8 to 1.9 N/m with the mesh and the thickness.", "The cut breaks 8.3 Bi–O (2.26 Å) bonds per nm², for the two new faces together.", "The slab is bare and stoichiometric. A learned potential (PET-OMat) chose its cut and starting positions, from which r²SCAN relaxed it, with its middle held. A reconstruction may have been missed, and no other thickness was tried.", "The values leave out spin–orbit coupling."], "caution": "Some of these results are doubtful; see the notes after them.", "values": {"surface_energy_J_per_m2": 0.48, "work_function_eV": 4.65, "tensile_surface_stress_averaged_over_directions_N_per_m": 0.6, "outer_atoms_move_out_from_slab_middle_A": {"O": -0.12}}, "structure": {"cell": {"a": 4.299, "b": 11.765, "c": 11.184}, "sites": [["Ba", "4c", 0, 0.0956, 0.25], ["Bi", "8f", 0, 0.3629, 0.0569], ["O", "4c", 0, 0.3268, 0.25], ["O", "8f", 0, 0.1778, 0.5104], ["O", "8f", 0, 0.4522, 0.611]], "relaxed_in": "r²SCAN", "starting_structure": "a calculated one from the Alexandria database", "slab": {"atoms": 32, "thickness_A": 11.8, "surface_cell": {"a": 4.3, "b": 11.18, "gamma": 90.0}}}, "ground_state": {"method": "r²SCAN", "program": "dft", "energy_above_hull_meV_per_atom": 79, "magnetic_order": "none"}, "notes_on_the_results": {"notes": ["Relaxed in a learned potential, the crystal itself gains a little by distorting, which may have lowered this surface energy by up to 0.04 J/m².", "Another cut of this face gives 0.57 J/m².", "The remaining notes are on the crystal's structure and ground state.", "Learned potentials relaxed some other structures of this formula and put them higher, and DFT didn't calculate them, so one may still be lower.", "The ground state's bands, in r²SCAN, touch or overlap only slightly, and that functional can close a real gap."]}, "run_times": {"this_property": ["The learned potential PET-OMat, first guess at the structure, which DFT may not use (16 atoms): 8 s on 4 vCPUs (AMD EPYC).", "The learned potential PET-OMat, screening and relaxations of candidate slabs, 4 runs (at most 112 atoms): from 57 s (1 face) to 6.3 min (13 faces) on 16 vCPUs, summing to 11 min.", "r²SCAN relaxation in a fixed cell, 5 runs (cell with vacuum): from 33 s (32 atoms, 36 k-points, 5 steps) to 83 s (80 atoms, 16 k-points, 6 steps) on 16 vCPUs (AMD EPYC), summing to 4.4 min.", "r²SCAN single point, 8 runs: from 27 s (32 atoms, 65 k-points, cell with vacuum) to 75 s (16 atoms, 775 k-points) on 16 vCPUs (AMD EPYC), summing to 6.9 min.", "Together these used 5.9 vCPU-hours.", "These runs were for 5 cuts of its faces together."]}}